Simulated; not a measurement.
{"formula": "Sn2H3CPO3Cl2", "space_group": "P-1", "property": "surface energy and band edges", "of": {"face": "(0 1 -1)", "termination": "H (out of SnH), with HC (out of HCOCl) at 0.95 Å, Sn at 1.22 Å, H at 1.39 Å, O at 1.51 Å, half a plane of P2O2 at 2.16 Å, OCl (out of HCOCl) at 3.41 Å, Cl at 3.59 Å, Sn (out of SnH) at 4.40 Å and SnH at 5.16 Å beneath it as cut"}, "method": {"name": "r²SCAN+rVV10 on a slab, with HSE06 for the band edges that are marked so", "program": "dft", "known_error": "In our tests on ten faces, ionisation energies were on average 0.4 eV off in HSE06 and 0.8 in r²SCAN, and up to 1.1 and 1.7 too low (MgO), and seven faces' affinities 0.3 and 0.4 eV off on average, and up to 0.9 and 1.2; the surface energy is untested."}, "notes": ["Layers, chains or molecules can stay where the learned potential left them, with forces under the limit, so the outer atoms' moves are unsure.", "The cut isn't flat, but goes round some atoms.", "The cut breaks only long contacts, 2.7 Sn–Cl (3.19 Å) per nm², for the two new faces together.", "The slab is bare and stoichiometric. A learned potential (PET-OMat) chose its cut and starting positions, from which r²SCAN+rVV10 relaxed it, with its middle held. A reconstruction may have been missed.", "The values leave out spin–orbit coupling.", "The remaining notes are on the crystal's structure and ground state.", "The gap in r²SCAN+rVV10 is typically 20 to 30% too narrow, by our tests."], "structure": {"cell": {"a": 4.698, "b": 6.06, "c": 13.56, "alpha": 80.92, "beta": 88.99, "gamma": 89.78}, "sites": [["Sn", "2i", 0.1853, 0.4382, 0.3664], ["Sn", "2i", 0.2114, 0.7573, 0.0688], ["H", "2i", 0.0296, 0.9669, 0.7137], ["H", "2i", 0.3541, -0.0123, 0.6431], ["H", "2i", 0.3454, 0.8453, 0.7696], ["C", "2i", 0.2602, 0.9843, 0.7174], ["P", "2i", 0.3293, 0.2406, 0.7602], ["O", "2i", 0.2052, 0.2334, 0.866], ["O", "2i", 0.2201, 0.436, 0.685], ["O", "2i", 0.3428, 0.7265, 0.2318], ["Cl", "2i", 0.2094, 0.333, 0.1029], ["Cl", "2i", 0.2203, 0.749, 0.4703]], "relaxed_in": "r²SCAN+rVV10", "starting_structure": "a measured one from the Crystallography Open Database", "slab": {"atoms": 96, "thickness_A": 20.7, "surface_cell": {"a": 4.7, "b": 15.7, "gamma": 91.0}}}, "values": {"surface_energy_J_per_m2": 0.2, "ionisation_energy_eV": 5.58, "electron_affinity_eV": 1.85, "ionisation_energy_hse06_eV": 5.88, "electron_affinity_hse06_eV": 1.61, "gap_at_face_eV": 3.74, "tensile_surface_stress_averaged_over_directions_N_per_m": 0.1, "outer_atoms_move_out_from_slab_middle_A": {"H": 0.05}}, "ground_state": {"method": "r²SCAN+rVV10", "program": "dft", "energy_above_hull_meV_per_atom": 0, "magnetic_order": "none"}, "notes_on_the_results": {"notes": ["Another cut of this face gives 0.19 J/m².", "Some cuts of the crystal, or forms of them, were left out for a molecule that they have, so a lower one may have been missed. A crystal with a scheduled precursor beside another sort of molecule isn't calculated here, since that molecule could be a reagent, and Schedule 2B of the Chemical Weapons Convention lists the precursor as one for chemical weapons."]}, "run_times": {"this_property": ["The learned potential PET-OMat, first guess at the structure, which DFT may not use (24 atoms): 11 s on 4 vCPUs (Intel Xeon).", "The learned potential PET-OMat, screening and relaxations of candidate slabs, 4 runs: from 96 s (at most 128 atoms, 1 face) to 15 min (at most 128 atoms, 16 faces) on 16 vCPUs (AMD EPYC), summing to 28 min.", "r²SCAN+rVV10 relaxation in a fixed cell, 10 runs (cell with vacuum): from 12 s (24 atoms, 12 k-points, 6 steps) to 88 s (96 atoms, 8 k-points, 6 steps) on 16 vCPUs (AMD EPYC), summing to 8.5 min.", "r²SCAN+rVV10 single point, 16 runs: from 7 s (24 atoms, 40 k-points) to 55 s (96 atoms, 10 k-points, cell with vacuum) on 16 vCPUs, summing to 6.2 min.", "r²SCAN+rVV10 single point, 2 runs (24 atoms, 6 k-points, cell with vacuum): 14 to 15 s each on 4 vCPUs (AMD EPYC).", "r²SCAN+rVV10 single point with band energies, 6 runs: from 11 s (24 atoms, 24 k-points, bands at 1 k-point) to 1.7 min (96 atoms, 10 k-points, bands at 22 k-points, cell with vacuum) on 16 vCPUs (AMD EPYC), summing to 5.8 min.", "r²SCAN+rVV10 single point with band energies (24 atoms, 12 k-points, bands at 1 k-point): 10 s on 4 vCPUs (AMD EPYC).", "HSE06 single point with band energies (24 atoms, 12 k-points, bands at 4 k-points): 16 s on 16 vCPUs (AMD EPYC).", "HSE06 single point, 5 runs (cell with vacuum): from 19 s (24 atoms, 6 k-points) to 1.9 min (72 atoms, 3 k-points) on 16 vCPUs (AMD EPYC), summing to 4.8 min.", "Together these used 14 vCPU-hours.", "These runs were for 5 cuts of its faces together."]}}